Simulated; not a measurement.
{"formula": "GaN", "space_group": "P6_3mc", "property": "core-level binding energy in X-ray photoemission", "of": {"line": "N 1s"}, "method": {"name": "HSE06 without the valence electrons' spin–orbit coupling, with a core electron taken out of one atom in a supercell of 72 atoms, and the valence electrons relaxed (ΔSCF)", "program": "dft", "known_error": "In our tests without moments, this calculation in HSE06 missed 25 measured lines of B to Ti by 0.45 eV on average, mostly on the low side."}, "notes": ["The hole leaves the supercell charged. The DFT code adds 0.40 eV for its periodic images, with the electrons' permittivity of 5.4 to 5.5 that it gives in r²SCAN.", "Counted from the valence band's top, an energy tells as much of that top as of the atom's charge, and a spectrum that is counted from the Fermi level would lie higher.", "The energies are the calculation's own, with no measured line to set their scale. In the supercell, the DFT code's search for a lower state of the electrons was off. Satellites, vibrations and surfaces are left out.", "The remaining notes are on the crystal's structure and ground state.", "The gap in r²SCAN is typically 20 to 30% too narrow, by our tests."], "structure": {"cell": {"a": 3.183, "c": 5.183}, "sites": [["Ga", "2b", "1/3", "2/3", 0], ["N", "2b", "1/3", "2/3", 0.3768]], "relaxed_in": "r²SCAN", "starting_structure": "a calculated one from the Materials Project"}, "values": {"binding_energy_from_the_valence_band_top_eV": 394.7, "counted_from": "the valence band's top"}, "measured": ["The measured binding energy of the core level of its N atoms is 395.4 eV, for the 1s line, counted from the valence band's top, by x-ray and ultraviolet photoemission, on a film (King et al., Journal of Electronic Materials, 1999)."], "ground_state": {"method": "r²SCAN", "program": "dft", "energy_above_hull_meV_per_atom": 0, "magnetic_order": "none"}, "notes_on_the_results": {"notes": ["The same calculation in plain r²SCAN gives 395.72 eV. Part of that difference is the core's own, and alike in all of the element's crystals."]}, "run_times": {"this_property": ["HSE06 single point (4 atoms, 144 k-points): 6 s on 16 vCPUs (AMD EPYC).", "r²SCAN DFPT permittivity and Born charges with their ground state (4 atoms, 486 k-points, 486-point k-mesh for the density and further k-points of its own for the field's response): 10 s on 4 vCPUs (AMD EPYC).", "pydefect, image-charge correction: 1 s on 4 vCPUs (AMD EPYC).", "HSE06 ΔSCF core-level binding energy from a ground state and a spin-polarised core-hole run (72 atoms, 2×2×2 k-mesh): 16 min on 16 vCPUs (AMD EPYC).", "r²SCAN single point (4 atoms, 144 k-points): 3 s on 4 vCPUs (AMD EPYC).", "r²SCAN ΔSCF core-level binding energy from a ground state and a spin-polarised core-hole run (72 atoms, 2×2×2 k-mesh): 42 s on 16 vCPUs (AMD EPYC).", "Together these used 4.6 vCPU-hours."]}}